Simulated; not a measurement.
{"material": "CaSi on BAs(110)", "family": "semiconductors under one contact", "design": {"semiconductor": "BAs", "face": "(110)", "contact": "CaSi"}, "name": "CaSi on BAs(110)", "semiconductor": "BAs", "semiconductor_face": "(110)", "contact": "CaSi", "contact_structure": "CrB type", "contact_space_group": "Cmcm", "spin": "none, so any magnetic order is left out", "terminating_element": null, "segregated_element": null, "method": "Periodic cells of alternating semiconductor and contact, each with two interfaces and its own orientation of the contact, which takes the strain. The learned potential PET-MAD chose each cell's endings and arrangement. Our DFT code then relaxed all but the semiconductor's middle in r²SCAN (PAW, 480 eV). A barrier joins r²SCAN's Fermi level to the bulk's HSE06 band edges through the electrostatic potential in that middle, with spin–orbit coupling in the valence edge. It and the interface energy are means of the cell's two interfaces. The interface energy is against the bulk semiconductor and the strained contact, whose strain energy is the learned potential's, at the chemical potentials given, which are in the middle of any range that is left free, and against the pure element for any added atoms. That with no reservoir has each cell at the potentials that favour it least, of those that the two crystals allow. A relaxation has settled once its forces are under 0.12 eV/Å and the next step promises under 0.03 eV, or once they are under 0.35 eV/Å and two steps have gained under 0.03 eV.", "check_against_measurements": {"summary": "The calculated electron barriers were compared with 84 published values, for cleanly laid metals and a few silicides on 16 semiconductors, and their difference between two semiconductors under one contact was 0.42 eV off (root mean square), or 0.38 eV without two partly finished cases. Diamond, SiC, GaN and ZnO were then set aside, as their barriers had been 0.6 to 1.2 eV off in separate checks of changing the contact, and on the other eleven it was 0.30 eV off, against 0.58 eV for predicting none, with barriers that were 0.16 eV too low on average, and nearly 0.4 eV on ZnS, ZnTe and CdTe. The difference between two contacts on one III–V crystal was worse than predicting none, and so was that between two nitrides or other such compounds on Si or Ge. On Ge, counting a later comparison, six of the seven contacts that were calculated under 0.35 eV measure 0.49 to 0.60. The ordered alloys, InAs, GaSb, AlSb, AlP, BP, BAs, BeTe, CdSe, the polar faces of CdS, compound contacts on any of these but Si and Ge, hole barriers, interface energies and the effect of changing the face are unchecked.", "properties": {"electron barrier": {"bar": "missed, with an error in a change of 0.42 eV, against a bar of 0.40 and 1.50 for predicting no change, once two partly finished cases are counted", "least_change_taken_as_resolved": "0.45 eV"}}, "failed": {"a barrier's change between two contacts on one III–V crystal": "an error in a change of 0.22 eV, against a bar of 0.40 and 0.17 for predicting no change", "a barrier's change between two nitrides or other such compounds on Si or Ge": "an error in a change of 0.36 eV, against a bar of 0.40 and 0.26 for predicting no change"}}, "notes": ["arsenic's chemical potential is against its layers as r²SCAN relaxed them, which lie much further apart than in grey arsenic", "every interface is clean and at 0 K; the search lets the outer 3 to 4 Å of each crystal mix, which for a reactive metal can take up most or all of the contact, as that may be only 11 Å thick", "the search is short and can miss the lowest arrangement, and the barriers have no image lowering or band bending", "the k-mesh is shifted to leave out the zone's centre, so states at a band's very edge aren't sampled; a negative barrier means that the Fermi level lies in the band, and its size is rough", "VASP supplied the band edges' small steps from the k-mesh to the true extrema, and the spin–orbit shift"], "caution": "Some of these results are doubtful; see the notes after them.", "electron_barrier_eV": 1.57, "hole_barrier_eV": 0.19, "hse06_band_gap_eV": 1.76, "interface_energy_J_per_m2": -0.32, "interface_energy_with_no_reservoir_J_per_m2": 0.41, "values_are": "means over the cells", "cells_without_a_result": 0, "barrier_standard_error_eV": 0.14, "barrier_standard_error_is": "from the 0.14 eV by which such a contact's cells usually scatter", "chemical_potentials_against_the_elements_eV": {"B": -0.1, "As": -0.1, "Ca": -0.61, "Si": -0.61}, "cells": [{"contact_face": "(111)", "contact_strains_percent": [1.3, -3.8], "area_angstrom2": 32.4, "formula": "As27B22Ca10Si6", "electron_barrier_eV": 1.57, "hole_barrier_eV": 0.19, "interface_energy_J_per_m2": -0.32, "rough_electron_barriers_at_the_semiconductors_upper_and_lower_faces_from_the_field_in_its_middle_eV": [1.7, 1.45], "k_mesh": [6, 6, 1], "largest_force_eV_per_angstrom": 0.062, "relaxation_settled": true, "thickest_mixed_layer_angstrom": 1.1, "contact_atoms": 16, "contact_atoms_over_3.6_angstrom_from_the_semiconductors": 8, "structure_from_the_learned_potential": {"lattice_angstrom": [[3.384, 4.786, 0.0], [-3.384, 4.786, 0.0], [-1.376, 2.644, 34.4]], "species": ["Ca", "Si", "As", "Ca", "Ca", "As", "As", "B", "As", "As", "B", "As", "B", "As", "B", "B", "As", "B", "As", "B", "As", "B", "As", "B", "As", "B", "As", "B", "As", "B", "As", "B", "As", "B", "As", "B", "As", "B", "As", "B", "As", "B", "As", "B", "B", "As", "As", "As", "As", "B", "B", "As", "As", "Ca", "Ca", "Ca", "Si", "Ca", "Si", "Si", "Ca", "Ca", "Si", "Si", "Ca"], "cartesian_positions_angstrom": [[-0.582, 3.868, -14.181], [0.472, 1.092, -14.065], [0.338, 8.813, -12.452], [1.941, 6.493, -11.433], [-1.494, 6.198, -11.36], [0.432, 4.008, -10.471], [-0.491, 8.361, -10.008], [0.058, 4.799, -8.486], [-1.678, 5.951, -8.467], [1.665, 6.116, -8.467], [3.298, 4.843, -8.409], [0.021, 3.576, -6.808], [-1.688, 7.147, -6.768], [-0.01, 8.378, -6.746], [-1.688, 2.425, -6.753], [-3.392, 4.795, -5.068], [-1.688, 5.977, -5.071], [0.012, 4.782, -5.099], [1.692, 6.002, -5.076], [-1.692, 7.18, -3.384], [0.0, 8.376, -3.384], [-1.692, 2.393, -3.384], [0.0, 3.59, -3.384], [-3.384, 4.786, -1.692], [-1.692, 5.983, -1.692], [0.0, 4.786, -1.692], [1.692, 5.983, -1.692], [1.692, 2.393, 0.0], [0.0, 8.376, 0.0], [-1.692, 2.393, 0.0], [0.0, 3.59, 0.0], [-3.384, 4.786, 1.692], [-1.692, 5.983, 1.692], [0.0, 4.786, 1.692], [1.692, 5.983, 1.692], [-1.692, 7.18, 3.384], [0.0, 8.376, 3.384], [-1.692, 2.393, 3.384], [0.0, 3.59, 3.384], [-3.398, 4.787, 5.093], [-1.693, 5.973, 5.059], [0.009, 4.782, 5.096], [1.688, 6.002, 5.076], [-1.703, 2.426, 6.744], [-1.689, 7.142, 6.738], [0.02, 3.566, 6.797], [-0.028, 8.371, 6.798], [-1.693, 5.95, 8.392], [1.677, 6.124, 8.448], [3.304, 4.844, 8.461], [0.066, 4.806, 8.466], [-0.374, 8.89, 10.445], [0.442, 4.025, 10.468], [-1.628, 6.185, 11.101], [1.611, 6.801, 11.341], [0.681, 4.03, 13.659], [-0.526, 6.759, 13.778], [-2.775, 4.832, 14.435], [1.731, 6.794, 14.562], [1.68, 5.222, 16.427], [-0.611, 7.146, 16.685], [-0.67, 3.291, 17.242], [-2.924, 5.25, 17.528], [0.325, 8.415, 19.323], [1.438, 5.544, 19.448]]}, "structure_relaxed_in_r2scan": {"lattice_angstrom": [[3.384, 4.786, 0.0], [-3.384, 4.786, 0.0], [-1.347, 2.644, 34.431]], "species": ["Ca", "Si", "As", "Ca", "Ca", "As", "As", "B", "As", "As", "B", "As", "B", "As", "B", "B", "As", "B", "As", "B", "As", "B", "As", "B", "As", "B", "As", "B", "As", "B", "As", "B", "As", "B", "As", "B", "As", "B", "As", "B", "As", "B", "As", "B", "B", "As", "As", "As", "As", "B", "B", "As", "As", "Ca", "Ca", "Ca", "Si", "Ca", "Si", "Si", "Ca", "Ca", "Si", "Si", "Ca"], "cartesian_positions_angstrom": [[-0.606, 3.888, -14.184], [0.426, 1.095, -14.084], [0.336, 8.831, -12.458], [1.906, 6.477, -11.401], [-1.526, 6.19, -11.344], [0.406, 3.961, -10.444], [-0.474, 8.336, -9.976], [0.064, 4.787, -8.479], [-1.654, 5.953, -8.45], [1.667, 6.107, -8.454], [3.32, 4.852, -8.414], [0.019, 3.574, -6.789], [-1.681, 7.157, -6.752], [-0.003, 8.375, -6.728], [-1.689, 2.42, -6.735], [-3.391, 4.799, -5.062], [-1.685, 5.974, -5.067], [0.013, 4.782, -5.09], [1.691, 5.995, -5.067], [-1.692, 7.18, -3.384], [0.0, 8.376, -3.384], [-1.692, 2.393, -3.384], [0.0, 3.59, -3.384], [-3.384, 4.786, -1.692], [-1.692, 5.983, -1.692], [0.0, 4.786, -1.692], [1.692, 5.983, -1.692], [1.692, 2.393, 0.0], [0.0, 8.376, 0.0], [-1.692, 2.393, 0.0], [0.0, 3.59, 0.0], [-3.384, 4.786, 1.692], [-1.692, 5.983, 1.692], [0.0, 4.786, 1.692], [1.692, 5.983, 1.692], [-1.692, 7.18, 3.384], [0.0, 8.376, 3.384], [-1.692, 2.393, 3.384], [0.0, 3.59, 3.384], [-3.396, 4.794, 5.086], [-1.692, 5.971, 5.055], [0.01, 4.79, 5.09], [1.691, 5.996, 5.065], [-1.7, 2.433, 6.729], [-1.687, 7.158, 6.726], [0.018, 3.57, 6.78], [-0.018, 8.372, 6.773], [-1.693, 5.94, 8.379], [1.691, 6.113, 8.426], [3.314, 4.84, 8.463], [0.064, 4.826, 8.469], [-0.366, 8.818, 10.417], [0.454, 3.994, 10.465], [-1.634, 6.146, 11.07], [1.622, 6.787, 11.287], [0.679, 4.014, 13.626], [-0.529, 6.74, 13.764], [-2.779, 4.826, 14.414], [1.71, 6.791, 14.579], [1.692, 5.208, 16.428], [-0.624, 7.134, 16.67], [-0.682, 3.291, 17.24], [-2.941, 5.258, 17.544], [0.321, 8.424, 19.322], [1.431, 5.555, 19.474]]}}], "notes_on_the_results": {"notes": ["in cell 1 the two interfaces together are rich in the semiconductor's anions, as the search could choose among a face's endings and add atoms; a real contact with fewer to draw on could have another barrier", "at hole barriers under 0.23 eV the Fermi level is inside r²SCAN's own valence band, whose holes may hold the barrier up", "a negative interface energy may mean that the two crystals gain by reacting, or may come from where a free chemical potential was put in its range. The barrier is that of the arrangements found, and another search could give a different one", "the search could add or remove atoms at the chemical potentials given, as if from a reservoir, and the interface energy includes what that gained; had the two crystals been their only source, with pure elements left over, the same cells would give 0.41 J/m², or less if those elements reacted in turn"]}, "run_times": ["structure search with the learned potential PET-MAD, 4 runs (65 to 144 atoms): 443 to 660 s each on 16 vCPUs (AMD EPYC, Intel Xeon).", "r²SCAN relaxation in our DFT code (65 atoms): 35 s on 16 vCPUs (AMD EPYC).", "r²SCAN single point in our DFT code (65 atoms): 132 s on 16 vCPUs (AMD EPYC)."]}